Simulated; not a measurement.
{"material": "amorphous B₅₃P₂₆Si₂₁ oxide", "nominal_atomic_percent": {"B": 18.5, "O": 65.1, "P": 9.08, "Si": 7.33}, "how_its_cells_were_made": "The learned potential PET-MAD-S 1.6 cooled 6 melts of about 102 atoms (starting temperature 3300 to 4100 K) at 91 to 110 K/ps, with its pressure corrected to DFT's, to 45% of their starting temperature, and then to 300 K in a few ps. VASP, in r²SCAN+rVV10 without spin, then relaxed each glass's atoms and volume at 0 K. Springs kept the hot anions from pairing. So fast a quench leaves more disorder than a real glass has, and the composition may really crystallise or unmix.", "cell": "Number 1 of 6. One cell's values scatter about the glass's.", "atoms_in_the_cell": {"B": 19, "O": 65, "P": 9, "Si": 7}, "structure": {"method": "A learned potential's quench, last relaxed in r²SCAN+rVV10 by our DFT code.", "cubic_cell_side_angstrom": 10.693, "positions_angstrom": {"B": [[9.73, 3.66, 9.68], [7.17, 10.53, 8.69], [4.28, 3.52, 6.87], [10.07, 9.88, 9.99], [0.69, 9.29, 5.95], [1.15, 1.16, 2.37], [0.59, 7.82, 3.92], [2.97, 1.61, 0.61], [9.58, 1.83, 3.49], [7.91, 1.93, 9.83], [4.7, 7.52, 8.08], [0.95, 5.13, 9.03], [5.08, 5.84, 6.45], [8.9, 6.79, 5.88], [8.52, 9.42, 1.41], [8.64, 2.15, 5.97], [10.51, 0.83, 7.02], [4.11, 9.88, 0.88], [6.75, 6.5, 4.71]], "O": [[10.49, 6.96, 3.21], [8.49, 8.28, 2.17], [1.74, 5.39, 10.27], [1.88, 8.94, 6.55], [1.82, 8.17, 3.45], [6.07, 6.24, 3.54], [8.1, 6.75, 4.76], [7.62, 10.39, 1.67], [3.01, 10.56, 4.12], [5.02, 4.49, 6.31], [0.42, 0.1, 10.13], [10.05, 4.29, 3.97], [1.73, 5.3, 7.85], [2.92, 3.42, 6.8], [9.24, 2.45, 9.88], [9.46, 9.49, 0.42], [7.15, 1.93, 6.31], [0.23, 1.68, 3.23], [10.0, 6.69, 0.68], [7.14, 2.01, 0.35], [2.04, 1.9, 1.66], [0.1, 8.42, 5.05], [4.21, 8.77, 7.9], [2.23, 1.81, 9.95], [3.66, 0.19, 6.44], [8.04, 0.51, 9.45], [5.82, 4.39, 1.53], [9.39, 1.52, 7.04], [3.36, 4.92, 1.4], [9.87, 5.83, 6.06], [0.04, 10.45, 6.2], [0.84, 1.27, 7.92], [9.91, 9.23, 8.78], [8.82, 3.62, 6.12], [5.03, 9.21, 0.1], [7.13, 2.69, 8.75], [8.16, 5.69, 2.11], [3.65, 9.19, 1.98], [2.44, 10.3, 8.76], [6.09, 6.54, 5.88], [7.29, 9.22, 8.39], [0.59, 3.82, 6.17], [8.77, 7.72, 6.87], [4.26, 6.5, 7.29], [6.09, 6.9, 0.98], [4.11, 2.65, 0.61], [6.49, 3.42, 4.21], [8.41, 7.16, 9.48], [3.56, 7.01, 0.09], [4.94, 2.48, 7.48], [1.23, 10.45, 2.31], [9.0, 1.67, 4.7], [8.93, 4.8, 10.08], [2.34, 5.52, 5.4], [0.26, 3.9, 9.15], [4.18, 4.8, 9.66], [5.55, 7.27, 9.11], [5.37, 9.8, 4.83], [4.7, 1.6, 4.76], [3.66, 0.39, 0.53], [6.11, 0.5, 8.07], [8.76, 1.95, 2.38], [6.05, 1.45, 2.65], [4.26, 3.21, 3.03], [10.66, 6.29, 9.01]], "P": [[9.51, 6.22, 10.0], [4.39, 3.77, 1.58], [5.54, 2.45, 3.72], [3.23, 5.49, 10.53], [4.29, 0.06, 5.0], [1.48, 0.75, 9.2], [1.93, 4.63, 6.48], [6.4, 1.97, 7.63], [9.97, 4.37, 5.42]], "Si": [[2.42, 9.57, 2.94], [7.46, 1.31, 1.73], [9.28, 6.87, 2.18], [6.55, 5.81, 2.07], [5.11, 7.61, 10.62], [3.04, 9.69, 7.37], [8.62, 8.34, 8.32]]}}, "density": {"method": "The volume that VASP's r²SCAN+rVV10 gave after the learned potential's quench.", "known_error": "It was 4% from the measured density (root mean square) in 45 oxide glasses and dense films.", "g_per_cm3": 2.34}, "thermal_conductivity": {"method": "Calculated by the harmonic theory of Allen and Feldman, in r²SCAN+rVV10 without spin, by our plane-wave PAW DFT code. That relaxed the cell's atoms again at its volume, to 0.003 eV/Å, and found its force constants by perturbation theory, at 500 eV and Γ. They were interpolated to 4×4×4 wavevectors, with the long-ranged forces of the Born charges. A mode's diffusivity sums its couplings to the others by the heat flux, and we gave that sum's delta function a Gaussian's standard deviation of 1.8 meV, which is four spacings of the lower half of the modes. The modes have Bose–Einstein statistics, and the structure is frozen at every temperature. Anharmonicity, the long free paths of sound waves, any electrons' heat and a film's interfaces are left out.", "known_error": "It usually reads low, and it failed its check on films. For about 55 bulk oxide glasses at room temperature, it gave a median 0.8 of the measured value, and 0.65 to 1.1 for eight in ten. About a quarter of those were measured as diffusivities, which we multiplied by our own heat capacities. For 19 oxide and nitride films the median was 0.8 too, but that range was 0.5 to 1.6, and it predicted the changes between one laboratory's films no better than assuming none. In–Zn and In–Ga–Zn oxides read 0.45 to 0.75, and no oxide of Hf or Zr could be checked. Other temperatures are nearly unchecked, and the cold values can be much lower still, as Si₃N₄'s was at 100 K.", "at_300_k_w_per_m_k": 0.729, "along_x_y_and_z_at_300_k_w_per_m_k": [0.756, 0.715, 0.717], "by_temperature_w_per_m_k": {"100 K": 0.362, "150 K": 0.49, "200 K": 0.588, "250 K": 0.666, "300 K": 0.729, "400 K": 0.825, "500 K": 0.892, "600 K": 0.939}}, "dielectric_response": {"method": "Perturbation theory in r²SCAN+rVV10 by our DFT code, on a shifted 2×2×2 mesh, with the ions' part from the harmonic modes at Γ. One soft mode can dominate that part in a cell.", "known_error": "These weren't themselves checked against measurements. In 356 oxide cells both constants were a median 2% above those of a method in VASP, whose static constant erred by about 25% against measured oxides. That one was 1.6 to 1.8 times too high for five of nine films with much La or Zr, and only 0.4 to 0.6 of the four highest measured constants, those of Nb₂O₅, SrTa₂O₆, LaLuO₃ and a bismuth borate.", "electronic_dielectric_constant": 2.33, "static_dielectric_constant": 4.32, "mean_born_charges_e": {"B": 2.44, "O": -1.56, "P": 3.49, "Si": 3.39}}, "run_times": ["r²SCAN+rVV10 relaxation, perturbation theory with a field and Allen–Feldman sums in our DFT code (100 atoms): 374 s on 16 vCPUs (AMD EPYC)."]}